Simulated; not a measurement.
{"formula": "Dy2O2(SO4)", "space_group": "C2/c", "property": "Seebeck coefficient against doping and temperature", "of": {"carriers": "holes"}, "method": {"name": "Boltzmann equation at a constant relaxation time, on HSE06's bands without spin–orbit coupling, as our own script fitted them to its levels and r²SCAN's", "program": "Our DFT code and BoltzTraP2 26.3.1", "known_error": "In our only tests with gaps over 1 eV in r²SCAN, on three oxides and TiCoSb, whose gaps reach 2.2 eV, it fell short of all 14 measured coefficients, typically by a third. Those tests were with spin–orbit coupling."}, "notes": ["BoltzTraP2 interpolated the bands from 314 k-points that symmetry leaves distinct, and misses further points near the edges by about 3 meV.", "Each mass is that of one parabolic band with as many holes and the same conductivity or Seebeck coefficient.", "While one sign of carrier conducts, the coefficient depends on how the relaxation time changes with energy, and not on its length. The second set of values has scattering in proportion to the density of states, which in doped crystals missed measurements by more, nearly always falling short, and sometimes had the wrong sign.", "Doping only moves the Fermi level in the static crystal's bands, which is crude at 10²¹ per cm³. Phonon drag and polarons are left out, and whether the crystal can be so doped or so heated isn't calculated.", "The remaining notes are on the crystal's structure and ground state.", "Dy is calculated as trivalent, with its 4f electrons held in the core, so their moment and levels are left out. Its PAW file is pslibrary's, regenerated with an added f projector that was set by agreement with VASP.", "The gap in r²SCAN is usually too narrow, but the 4f levels that are left out, above all Pr's and Tb's, can really lie inside a wide gap, and make the real one narrower still."], "caution": "Some of these results are doubtful; see the notes after them.", "values": {"net_doping_per_cm3": [1e+18, 1e+19, 1e+20, 1e+21], "seebeck_coefficient_microvolt_per_K": {"300 K": [774, 576, 377, 182], "600 K": [826, 628, 429, 230], "900 K": [846, 648, 449, 249]}, "seebeck_coefficient_with_scattering_by_density_of_states_microvolt_per_K": {"300 K": [753, 555, 357, 163], "600 K": [816, 618, 419, 222], "900 K": [845, 646, 448, 249]}, "seebeck_coefficient_by_axis_microvolt_per_K": {"best conducting": {"300 K": [775, 577, 379, 184], "600 K": [827, 629, 430, 231], "900 K": [846, 648, 449, 248]}, "second": {"300 K": [772, 574, 376, 179], "600 K": [823, 625, 426, 227], "900 K": [844, 646, 448, 247]}, "third": {"300 K": [770, 572, 376, 198], "600 K": [865, 667, 469, 274], "900 K": [904, 707, 509, 311]}}, "conductivity_over_relaxation_time_1e18_per_ohm_m_s": {"300 K": [0.013, 0.13, 1.3, 13], "600 K": [0.011, 0.11, 1.1, 11], "900 K": [0.0092, 0.092, 0.92, 8.9]}, "conductivity_over_relaxation_time_by_axis_1e18_per_ohm_m_s": {"best conducting": {"300 K": [0.023, 0.23, 2.2, 22], "600 K": [0.019, 0.19, 1.9, 19], "900 K": [0.016, 0.16, 1.6, 16]}, "second": {"300 K": [0.016, 0.16, 1.6, 16], "600 K": [0.013, 0.13, 1.3, 13], "900 K": [0.011, 0.11, 1.1, 11]}, "third": {"300 K": [0.0003, 0.003, 0.03, 0.27], "600 K": [0.0003, 0.003, 0.03, 0.3], "900 K": [0.00031, 0.0031, 0.032, 0.32]}}, "fermi_level_below_the_valence_band_top_eV": {"300 K": [-0.18, -0.12, -0.06, 0.01], "600 K": [-0.4, -0.28, -0.16, -0.03], "900 K": [-0.64, -0.46, -0.28, -0.09]}, "conductivity_mass_in_electron_masses": {"300 K": [2.2, 2.2, 2.2, 2.2], "600 K": [2.6, 2.6, 2.6, 2.7], "900 K": [3.1, 3.1, 3.1, 3.2]}, "seebeck_mass_in_electron_masses": {"300 K": [8.8, 8.8, 8.7, 8.2], "600 K": [6.6, 6.6, 6.5, 6.2], "900 K": [5.1, 5.1, 5.1, 4.8]}, "highest_power_factor_over_relaxation_time_1e10_W_per_m_K2_s": {"300 K": 41, "600 K": 56, "900 K": 55}, "doping_at_that_power_factor_per_cm3": {"300 K": 1e+21, "600 K": 1e+21, "900 K": 1e+21}, "seebeck_coefficient_at_that_power_factor_microvolt_per_K": {"300 K": 182, "600 K": 230, "900 K": 249}, "gap_of_these_bands_eV": 7.08}, "structure": {"cell": {"a": 13.353, "b": 4.142, "c": 7.99, "beta": 107.94}, "sites": [["Dy", "8f", 0.1713, 0.0094, 0.0846], ["S", "4e", 0, 0.4449, 0.25], ["O", "8f", 0.0004, 0.2321, 0.4002], ["O", "8f", 0.0951, 0.3545, 0.7982], ["O", "8f", 0.2452, 0.481, 0.6229]], "relaxed_in": "r²SCAN", "starting_structure": "a calculated one from the Open Quantum Materials Database"}, "ground_state": {"method": "r²SCAN", "program": "our DFT code", "energy_above_hull_meV_per_atom": 0, "magnetic_order_without_4f_moments": "none"}, "notes_on_the_results": {"notes": ["The bands are r²SCAN's, corrected by a fit to HSE06's own levels at 60 k-points. Near the edges the fit misses a point that is left out of it by about 2 meV, on average.", "The bands have a gap of 7.08 eV, against a gap of 6.02 eV in r²SCAN. The 4f electrons of Dy are held in the core. That leaves out their moments, which would scatter the carriers, and their levels, which may lie in the gap and trap them.", "Within 0.3 eV of their top, the valence bands have maxima at a point near k = (0.76, 0.26, −0.38) (2 valleys), at a point near k = (0.1, 0.23, −0.5) (2 valleys, 0.01 eV lower) and at Γ (one valley, 0.18 eV lower). Here k is in the reciprocal axes of the conventional cell. Valleys with a barrier of under 15 meV between them count as one.", "These bands leave out spin–orbit coupling, which our DFT code can't give with the PAW files that we made to hold 4f in the core. It would change the coefficient wherever it splits or moves a band's edge. In VASP's r²SCAN, the bands have a gap of 6.02 eV with it, and a gap of 6.04 eV without.", "The values without an axis are for grains of all orientations side by side. In so low a symmetry the axes are the conductivity's principal ones, which are found anew at each doping and temperature. It can conduct under 5% as well along the third as it does at best, so the coefficient there is of little use.", "The highest power factor is sought among the dopings of 10¹⁷ to 10²¹ per cm³ that give the coefficient the carriers' own sign, and leave the Fermi level within 0.5 eV of the gap. At 300, 600 and 900 K it is still rising at one of those limits."]}, "run_times": {"this_property": ["Our DFT code, r²SCAN single point with band energies, 3 runs (18 atoms, 60 k-points): from 10 s (bands at 150 k-points) to 20 s (bands at 149 k-points) on 16 vCPUs, summing to 44 s.", "Our DFT code, r²SCAN single point with band energies, 2 runs (18 atoms, 60 k-points): 17 s (bands at 12 k-points) and 21 s (bands at 11 k-points) on 4 vCPUs (Intel Xeon).", "Gaussian-process model of a hybrid's correction to the bands, 3 runs: 2 to 3 s each on 4 vCPUs (AMD EPYC), summing to 8 s.", "Our DFT code, HSE06 single point with band energies, 2 runs (18 atoms, 30 k-points, light settings): 4.2 min (bands at 20 k-points) and 5.0 min (bands at 28 k-points) on 16 vCPUs (Intel Xeon).", "BoltzTraP2, band interpolation and Boltzmann transport (18 atoms, 14 bands, 314 irreducible k-points): 4 s on 4 vCPUs (AMD EPYC).", "BoltzTraP2, band interpolation and search for valleys (18 atoms, 14 bands, 314 irreducible k-points): 2 s on 4 vCPUs (AMD EPYC).", "Together these used 2.7 vCPU-hours."]}}